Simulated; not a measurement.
{"formula": "MnRu3Al4", "space_group": "I4/mmm", "property": "magnetocrystalline anisotropy and orbital moments", "method": {"name": "r²SCAN with spin–orbit coupling, in the projected form, by second variation, summed by tetrahedra", "program": "dft", "known_error": "On 20 ferromagnetic metals in our tests, given their measured structures and orders, it had the measured easy direction for 16 and the anisotropy constant within a factor of two for 10, but another order can reverse its sign. r²SCAN has no unique form for spins that can tilt. On 60 random magnets with small cells, in the DFT code but with smearing, older PAW data and coarser k-meshes, the spin–orbit part in its multicollinear form, which we trust less, differed from the projected form's by a median of 21%, and had the other sign for 6. In the projected form, second variation came within 10% of self-consistent runs for 56 of the 58 of those that had both."}, "notes": ["In the calculated order, spins are opposed in half of the Mn–Mn pairs at 4.25 Å and in all at 6.00 Å. The real crystal's pattern can be another.", "The anisotropy is for 0 K, and includes the dipolar energy. We haven't tested the orbital moments against measurements.", "An element's sites are numbered as they come in the structure.", "The remaining notes are on the crystal's structure and ground state.", "r²SCAN can give a metal moments that are too large, or that the real one lacks, and can choose the wrong order."], "values": {"anisotropy_constant_MJ_per_m3": 0.28, "anisotropy_energy_meV_per_magnetic_atom": 0.19, "easy_axis": "a", "hard_axis": "[0 0.03 1]", "direction_is_clear_of_the_k_point_error": true, "orbital_moments_μB": {"spins along a": {"Mn": 0.031}, "spins along [0 1 0]": {"Mn": 0.029}}}, "structure": {"cell": {"a": 4.246, "c": 11.934}, "sites": [["Mn", "2a", 0, 0, 0], ["Ru", "2b", 0, 0, 0.5], ["Ru", "4e", 0, 0, 0.2455], ["Al", "8g", 0, 0.5, 0.1319]], "relaxed_in": "r²SCAN", "starting_structure": "a calculated one from the Alexandria database"}, "ground_state": {"method": "r²SCAN", "program": "dft", "energy_above_hull_meV_per_atom": 0, "magnetic_order": "antiferromagnetic"}, "notes_on_the_results": {"notes": ["Spin–orbit coupling is added to the collinear state by second variation. In r²SCAN the spin moments within atomic spheres are Mn ±3.48, Ru2 ±0.06 μB.", "The easiest direction is a. Spins along [0 1 0] cost 0.186 meV per magnetic atom more, and along [0 0.03 1], the hardest, 0.606. The barrier between the first two is K = 0.277 MJ/m³, to within about 0.051 from the k-points and how they are summed. The order has less symmetry than the crystal, and this is for the domain whose spins are reversed by the shortest step along b and kept by that along a.", "In meV per magnetic atom, the energy along [0 1 0] less that along a is made of +0.160 from spin–orbit coupling in second variation with smearing, −0.017 from removing the smearing and +0.042 from the dipolar fields between the atoms (without a sample's shape). Half the change in each element's spin–orbit energy is Mn +0.023, Ru +0.131, Al −0.001. That splits what two elements cause together equally between them, and would add up to the first part if second order were exact.", "Orbital moments are means over a site's atoms, projected on orthogonalised (Löwdin) atomic orbitals, in second variation, and positive where parallel to the atom's spin.", "The dipolar part is summed over the spin density of the run without spin–orbit coupling. It leaves out each atom's field on itself, taking an atom to be all the points that lie nearest to it. With touching spheres as the atoms, it would be +0.043 meV per magnetic atom, in place of +0.042.", "In its projected form, r²SCAN sees the spin density only along the direction that is being tested, so a tilt of the spins away from that direction has no exchange field.", "The finest k-mesh has 1,800 points. The directions' energies are summed on it by tetrahedra, which have no smearing but converge more slowly with the k-mesh. The density, the spin and orbital moments and the elements' shares have a Gaussian smearing of 0.1 eV. The PAW data and the cutoff, of 528 eV, are the defaults of the DFT code."]}, "run_times": {"this_property": ["r²SCAN single point (16 atoms, 225 k-points, spin-polarised): 42 s on 8 vCPUs (Intel Xeon).", "NumPy and SciPy, dipolar sum over the spin density: 9 s on 8 vCPUs (Intel Xeon).", "r²SCAN single point with force-theorem magnetic anisotropy, continued from the converged state (16 atoms, 225 k-points, 1,800-point k-mesh for the non-self-consistent bands, spin-polarised): 8.1 min on 8 vCPUs (Intel Xeon).", "Together these used 71 vCPU-minutes."]}}